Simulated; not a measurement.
{"formula": "K2Ta4O11", "space_group": "R-3c", "property": "lattice thermal conductivity", "of": {"temperature_K": 600}, "method": {"name": "the phonons' Boltzmann equation with three-phonon, four-phonon and isotope scattering, and wave-like tunnelling between branches, on forces from r²SCAN", "program": "The DFT code, phono3py 4.13 and FourPhonon 1.3, with our own scripts for the force constants", "known_error": "In our tests near 300 K, some in PBEsol, crystals that were too anharmonic for this method or had imaginary modes came out at 0.3 to 4 times the measured value."}, "notes": ["The crystal is taken as perfectly ordered, and any mixing of its elements on one kind of site, as in a solid solution, would usually lower the conductivity, and greatly if their masses differ widely.", "An element's sites are numbered in the order in which the structure lists them.", "Wavevectors q are in the reciprocal axes of the conventional cell.", "The values leave out spin–orbit coupling.", "The remaining notes are on the crystal's structure and ground state.", "In a wide-gap oxide of Ti, V, Nb, Ta, Mo or W, the gap in r²SCAN is typically 0 to 15% below the measured edge of absorption, by our tests.", "With spin–orbit coupling a gap in r²SCAN is usually too narrow, so it needn't be nearer the real one than the gap without."], "caution": "Some of these results are doubtful; see the notes after them.", "structure": {"cell": {"a": 6.284, "c": 36.95}, "sites": [["K", "12c", 0, 0, 0.174], ["Ta", "6b", 0, 0, 0], ["Ta", "18e", 0.3653, 0, 0.25], ["O", "12c", 0, 0, 0.0936], ["O", "18e", 0.7551, 0, 0.25], ["O", "36f", 0.0387, 0.2717, 0.5316]], "relaxed_in": "r²SCAN", "starting_structure": "a calculated one from the Materials Project"}, "values": {"conductivity_W_per_m_K": null}, "ground_state": {"method": "r²SCAN", "program": "dft", "energy_above_hull_meV_per_atom": 0, "magnetic_order": "none"}, "notes_on_the_results": {"notes": ["The conductivity isn't settled, since at 600 K the calculated widths of its phonons are on average 9.7% of their frequencies, and we trust this perturbation theory only up to 8%. The fitted force constants give no imaginary phonon.", "The solution itself came to 1.52 W/(m K), as a mean over directions. That and the figures below may be far off, and count as no values. In our tests, crystals that were too anharmonic mostly came out at 0.4 to 0.9 times their measured conductivities, but CuI at 4 times. The force constants were fitted to the forces in 44 randomly displaced supercells, with Born charges found by perturbation theory with r²SCAN.", "By direction, the solution came to 1.44 W/(m K) in the plane of a and b, and 1.69 along c.", "The heat capacity is 3.09 MJ/(m³ K). In displacements as large as classical thermal motion's, the cubic forces are 19% of the harmonic ones. The strongest bonds set that figure, which says little of a loosely held atom. Over all the modes, most of which carry little heat, the phonons' widths are on average 9.7% of their frequencies. Four-phonon collisions make 29% of the scattering of those that carry the heat.", "Half of the heat is carried by phonons below 75 cm⁻¹, and nine tenths below 430, in a spectrum that reaches 896. Half is carried by free paths of over 2.4 nm, in modes that hold 0.99% of the heat capacity. Half is carried by phonons that are faster than 2.6 km/s, and half by those that live longer than 1.3 ps. These medians follow whichever modes still carry the heat, so more scattering can raise them.", "By frequency, in steps of 100 cm⁻¹ from zero, the shares of the heat are 59, 20, 5, 5, 4 and 3%, with 4% above 600. By branch, counted from the lowest at each wavevector, the first 6 carry 11, 22, 7, 3, 9 and 3%, and the other 96 together 44%.", "These are the 8 modes with the largest shares of the heat on this mesh of 147 wavevectors, each with its number of equivalent wavevectors, its frequency, speed and lifetime, and their joint share: branch 2 at q = (1/7, 0, 0), ×6, 32 cm⁻¹, 3.5 km/s, 9.5 ps, 12.6%; branch 1 at q = (0, 0, 1), a wave that triples the cell, ×2, 32 cm⁻¹, 3.2 km/s, 12 ps, 5.4%; branch 2 at q = (0, 0, 1), a wave that triples the cell, ×2, 32 cm⁻¹, 3.2 km/s, 12 ps, 5.4%; branch 5 at q = (1/7, 0, 1), ×6, 75 cm⁻¹, 4.8 km/s, 2.0 ps, 4.5%; branch 3 at q = (1/7, 0, 0), ×6, 46 cm⁻¹, 4.1 km/s, 1.8 ps, 3.2%; branch 5 at q = (0, 0, 1), a wave that triples the cell, ×2, 60 cm⁻¹, 6.3 km/s, 1.7 ps, 3.1%; branch 1 at q = (0, 1/7, 1), ×6, 35 cm⁻¹, 3.0 km/s, 2.2 ps, 2.0%; branch 2 at q = (0, 1/7, 1), ×6, 41 cm⁻¹, 2.7 km/s, 1.9 ps, 1.5%. The modes nearest Γ also stand for the longer waves that the mesh misses, so their shares, and those of the lowest frequencies, depend on the mesh. The four-phonon rates are sampled at random, so the lifetime and share of a mode that is scattered mostly that way can be far off.", "It would be 29% higher without four-phonon scattering, the same with one isotope of each element, and the same by relaxation times. Tunnelling between modes gives 58% of it, or 0.89 W/(m K), which is left out of the shares of the heat above. Our own correction for the longest sound waves, which phono3py's mesh samples poorly, gives 7% of the conductivity. In grains of 100 nm, whose walls scatter every phonon, it is 1.46 W/(m K), or 96% as much. That includes 0.89 W/(m K) of tunnelling, which was calculated again with the walls' scattering added to the modes' widths. Of the heat in those grains, tunnelling aside, half is carried below 84 cm⁻¹ and nine tenths below 448, and the lowest three branches carry 35%. With tunnelling, the conductivity within such a grain is 1.39 W/(m K) along a, 1.39 along b and 1.59 along c. Tunnelling isn't calculated again for the mean values without four-phonon scattering and with one isotope of each element, but is held at 0.89 W/(m K).", "By the fitted force constants, the lowest optical mode at Γ is 64 cm⁻¹, moving the atoms mostly perpendicular to c, with 91% of its kinetic energy on Ta (91% on Ta2); and the lowest mode of the waves that double the cell, at q = (0, 1/2, 1), is 38 cm⁻¹, moving the atoms mostly perpendicular to c, with 84% of its kinetic energy on Ta (82% on Ta2) and 15% on O (13% on O2). Under 40 cm⁻¹ the fit can be off by tens of cm⁻¹, and can hide a weak instability. A mode can be low because its atoms are heavy, so these shares needn't show which atom is held most loosely.", "At 600 K its phonons are strongly damped. Heat then also shifts their frequencies, which is left out, and can change the value by a third or more.", "A separate calculation of its harmonic spectrum, by frozen waves, found no imaginary mode at its own wavevectors.", "The remaining notes are on the crystal's structure and ground state.", "The ground state's band edges weren't searched for again with spin–orbit coupling, so its gap with that may be too wide."]}, "run_times": {"this_property": ["Drawing of randomly displaced supercells: 3 s on 4 vCPUs (AMD EPYC).", "r²SCAN single point, 48 runs: from 7 s (102 atoms, 2 k-points) to 51 s (170 atoms, 6 k-points) on 16 vCPUs (AMD EPYC), summing to 14 min.", "r²SCAN DFPT permittivity and Born charges with their ground state (34 atoms, 32 k-points, further k-points of its own for the field's response): 21 s on 16 vCPUs (AMD EPYC).", "phono3py and FourPhonon, phonon Boltzmann transport with three-phonon scattering and randomly sampled four-phonon processes, after a fit of force constants to given forces (34 atoms, 147 three-phonon q-points): 15 min on 16 vCPUs (AMD EPYC).", "Together these used 7.8 vCPU-hours."]}}